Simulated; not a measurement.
{"formula": "Hg4NiF10", "space_group": "C2/m", "property": "relaxed structure and formation energy", "method": {"name": "r²SCAN+U (U = 2.4 eV on Ni)", "program": "our DFT code", "known_error": "On oxides and halides with a U in our tests, it missed measured formation enthalpies by 0.03 eV per atom and volumes by 1% on average. Its competing phases and elements may have used any of our builds. Put on one zero, their energies agreed within 0.13 meV per atom in nine of ten, but about one magnetic run in fifty ended in another state."}, "notes": ["A learned potential took the relaxation's first steps, and DFT finished it. No distortion of lower symmetry was looked for, except any that an order of spins or orbitals brings, so the crystal may be unstable against one.", "The values with spin–orbit coupling rest on a further run, with no atom moved and the spins started along c. All the others leave it out. In our tests on six compounds, our DFT code and VASP differed by 0.01 eV per atom on average in the coupling's effect on the formation energy.", "The hull is built from a list of measured and predicted phases of these elements, in the same method. Most of those were relaxed by a learned potential and then loosely by DFT, which in a few left the potential's cell as it was.", "The energies of the metals with a U, and of O₂, F₂ and Cl₂, each have a shift that is fitted to measured formation enthalpies.", "In our tests on fluorides of Cr and Co, the method favoured the metal's higher valence by about 0.2 eV per metal atom, which bears on the energy above the hull.", "A label such as Hg1 counts that element's sites, in the structure's order.", "The formation energy is relative to solid Hg, Ni's fitted energy and F₂'s fitted energy.", "Our list of phases has no other structure of this formula, so none was compared.", "Its gap is called direct or indirect in the zone of the magnetic cell, which is twice as large as the crystal's primitive cell and folds its bands.", "In our tests on five chlorides and bromides, the gap in r²SCAN with a U was up to 1.5 eV too narrow. We have tested no fluoride, whose gap may be several eV too narrow.", "r²SCAN+U can choose the wrong magnetic order, or give one to a crystal that really has none."], "structure": {"cell": {"a": 6.444, "b": 4.1, "c": 15.675, "beta": 100.68}, "sites": [["Hg", "4i", 0.2029, 0, 0.6054], ["Hg", "4i", 0.3889, 0, 0.185], ["Ni", "2a", 0, 0, 0], ["F", "4i", 0.0266, 0, 0.1279], ["F", "4i", 0.1511, 0, 0.4477], ["F", "4i", 0.2529, 0, 0.7617], ["F", "4i", 0.3288, 0, 0.0356], ["F", "4i", 0.4429, 0, 0.3411]], "relaxed_in": "r²SCAN+U (U = 2.4 eV on Ni)", "before_relaxation": {"source": "a calculated one from the Alexandria database", "space_group": "C2/m", "cell": {"a": 6.544, "b": 4.178, "c": 15.996, "beta": 101}, "sites": [["Hg", "4i", 0.2031, 0, 0.6054], ["Hg", "4i", 0.3887, 0, 0.1852], ["Ni", "2a", 0, 0, 0], ["F", "4i", 0.0278, 0, 0.1263], ["F", "4i", 0.1501, 0, 0.4471], ["F", "4i", 0.2541, 0, 0.7632], ["F", "4i", 0.3272, 0, 0.0349], ["F", "4i", 0.4435, 0, 0.3402]]}}, "values": {"formation_energy_eV_per_atom": -1.702, "energy_above_hull_meV_per_atom": 62, "band_gap_eV": 1.29, "gap_is_direct": true, "least_direct_gap_eV": 1.29, "density_g_per_cm3": 8.58, "volume_Å3_per_atom": 13.56, "magnetic_order": "antiferromagnetic", "kind_of_order_is_decided_in_this_method": true, "net_moment_μB_per_formula_unit": 0.0, "formation_energy_with_spin_orbit_eV_per_atom": -1.684, "band_gap_with_spin_orbit_eV": 1.29, "dimensions_of_bonding": 3, "is_polar": false, "nearest_neighbours_Å": {"Ni–F": 1.98, "Hg–F": 2.28}, "neighbours": {"Hg1 and Hg2": "8 F at 2.28 to 2.47 Å [HgF₈ cube]", "Ni": "8 F (2 at 1.98, 2 at 2.09 and 4 at 2.44 Å) [distorted NiF₈ cube]", "F1": "1 Ni at 1.98 Å and 3 Hg (1 at 2.34 and 2 at 2.47 Å)", "F2, F3 and F5": "4 Hg at 2.28 to 2.47 Å", "F4": "3 Ni (1 at 2.09 and 2 at 2.44 Å) and 1 Hg at 2.30 Å"}, "shortest_distances_of_other_pairs_Å": {"Hg–Ni": 3.46, "Hg–Hg": 3.81, "Ni–Ni": 3.82}, "lowest_mixture_of_other_formulas": [{"formula": "HgF2", "space_group": "Fm-3m", "share_of_atoms": 0.8, "formation_energy_eV_per_atom": -1.628, "structure_is_from": "the Materials Project"}, {"formula": "NiF2", "space_group": "P4_2/mnm", "share_of_atoms": 0.2, "formation_energy_eV_per_atom": -2.309, "structure_is_from": "the Materials Project"}], "energy_above_that_mixture_meV_per_atom": 62}, "notes_on_the_results": {"notes": ["Through its 8 F, Hg1 shares edges with 12 Hg. Through its 8 F, Hg2 shares edges with 9 Hg and 3 Ni. Through its 8 F, Ni shares edges with 6 Hg and 6 Ni.", "Occupations of the d shells' natural orbitals, out of 1 for each spin, with U = 2.4 eV on Ni: Ni, majority 1.00 × 4, 0.99 and minority 1.00 × 3, 0.11, 0.06."]}, "run_times": {"relaxation_and_ground_state": ["The learned potential PET-OMat, first guess at the structure, which DFT may not use (15 atoms): 10 s on 4 vCPUs (AMD EPYC).", "Our DFT code, r²SCAN+U single point, 6 runs (15 atoms): from 12 s (48 k-points, light settings) to 26 s (48 k-points, spin-polarised) on 4 vCPUs (Intel Xeon), summing to 1.9 min.", "Our DFT code, r²SCAN+U single point, 6 runs (spin-polarised, light settings): from 11 s (30 atoms, 36 k-points) to 65 s (60 atoms, 30 k-points) on 16 vCPUs, summing to 2.2 min.", "Our DFT code, r²SCAN+U relaxation, 3 runs (spin-polarised): from 22 s (15 atoms, 200 k-points, 2 steps) to 47 s (30 atoms, 100 k-points, 2 steps) on 16 vCPUs (Intel Xeon), summing to 98 s.", "Our DFT code, r²SCAN+U single point with band energies, 3 runs (30 atoms, spin-polarised): from 24 s (15 k-points, bands at 9 k-points) to 72 s (100 k-points, bands at 53 k-points) on 16 vCPUs (Intel Xeon), summing to 2.3 min.", "Our DFT code, r²SCAN+U+SOC single point with band energies (30 atoms, 15 k-points, bands at 9 k-points): 21 s on 16 vCPUs (AMD EPYC).", "Together these used 1.9 vCPU-hours."]}}